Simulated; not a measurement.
{"fragment": "AlH2", "formula": "AlH2", "face": "Ru(0001)", "about": "Part of a network of reactions for the thermal atomic layer deposition of Ru on itself. The slab was cut from the crystal at rev-vdW-DF2's lattice (a = 2.711, c = 4.276 Å), and is 6.4 Å thick, with its lowest 50% of atoms held. In rev-vdW-DF2's tests of this slab with Cl, CO and an adatom, a finer k-mesh than the energies' moved an energy of adsorption by up to 0.01 eV (0.5%), a wider cell (where the site was the same) by 0.01 eV (0.6%), and more held layers by 0.07 eV (3.3%), where the percentages are of those energies' mean size.", "method": "Plane-wave PAW DFT. rev-vdW-DF2 made the structures and vibrations, from starts that learned potentials proposed, and r²SCAN+rVV10, optB88-vdW and RPBE are single points on those structures. optB88-vdW is close kin to rev-vdW-DF2, so their agreement shows little, and RPBE has no dispersion, so it binds large fragments too weakly. A star marks what is adsorbed. Each fragment is alone in its cell on a clean face, where a film that grows is crowded and rough. Energies are electronic, with no zero-point energy unless they say so. The slab is Ru64, with its lowest 32 atoms held, in a cell of 1.02 nm² by 22.5 Å, with a dipole correction. Its k-mesh is 2×2 shifted for structures and 3×3 shifted for energies, which are extrapolated from a Gaussian smearing of 0.2 eV. Each energy had a search for lower electronic states. rev-vdW-DF2's also tested for a magnet, and the other methods have spin only where it found one. Free molecules and solids were relaxed in rev-vdW-DF2 too, in cells and meshes of their own, and each method has one cutoff for them and the slab. Atoms count as bonded within 1.22 times the sum of their covalent radii plus 0.1 Å, and hollows of different stacking aren't told apart. Wavenumbers are with the slab held still, so by the reduced mass the stretch of a bond to one of its atoms is too low, by up to about half where that atom is much the lighter.", "search": "The learned potential PET-MAD relaxed 32 starts, which were made by docking it at random sites. It then tried 16 changes to the lowest. Another learned potential relaxed 96 more starts. DFT relaxed 2 of the proposed structures.", "known_errors": ["Against 9 binding energies of H, O and small molecules on Ru, Rh and Ir, derived from measurements, the mean absolute error was 0.33 eV (29% of the mean size) in rev-vdW-DF2, 0.49 (43%) in r²SCAN+rVV10, 0.33 (29%) in optB88-vdW and 0.29 (25%) in RPBE. In rev-vdW-DF2, all of them were too strong. RPBE's error is mostly that of NH₃ and two alkanes, which it binds too weakly or not at all. In rev-vdW-DF2, 7 differences between them of over 0.2 eV (0.61 on average) were 25% off, and 100% had the right sign. So rev-vdW-DF2 missed our pass mark (0.2 eV and 25%, with differences under 50% off and 85% right in sign). Trends between faces are barely tested. No measured case had a halogen, a precursor or a large ligand, or was on Mo or a compound.", "In all 26 whole reactions that were checked against tabulated enthalpies (of metal halides, carbonyls and RuO₄), all four methods put the way from the gaseous precursor to the film too far uphill, by a mean 1.6 to 1.9 eV a molecule (47% to 57% of the mean size). Their spread doesn't show this error, and how it's shared among the steps is unknown.", "A random 75 early fragments were searched again, about three times as hard and from another seed. In rev-vdW-DF2 that found a state over 0.1 eV lower (3% of a mean formation energy) in 6 of them, by at most 0.8 eV. The larger ones among them had had about 50 to 65 starts on PET-MAD, where later ones have 112."], "first_starts_that_became_something_else_on_PET-MAD": {"AlH* + H*": 11, "Al* + 2 H*": 9}, "formation_energy_eV": {"reaction": "Al(solid) + H2(g) → AlH2*", "rev-vdW-DF2": -1.73, "r²SCAN+rVV10": -1.9, "optB88-vdW": -1.77, "RPBE": -1.32, "range": "0.58 eV, 35% of their mean size (0.17 eV without RPBE)", "signs": "agree"}, "in_rev-vdW-DF2": {"bonded": "Al to 3 Ru; H to 1 Ru", "bonds_to_the_slab_Å": {"Al1–Ru(s)": [2.51, 2.58, 2.59], "H2–Ru(s)": [1.68]}, "own_bonds_Å": {"Al1–H2": 1.93, "Al1–H3": 1.59}, "bader_charge_e": 0.78, "bader_charges_e": {"Al1": 1.84, "H2": -0.38, "H3": -0.68}, "work_function_eV": {"clean": 5.3, "with_it": 5.31}, "d_band_centre_of_the_bonded_atoms_when_clean_eV": -1.46, "largest_move_of_a_slab_atom_Å": 0.08, "wavenumbers_cm-1": "101 155 308 361 390 455 748 1703 1881", "poses_and_their_eV_above_it_on_the_structures_mesh": [["Al to 3 Ru; H to 1 Ru", 0.0], ["Al to 3 Ru; H to 1 Ru", 0.03]], "structure_Å": "Al1 0.00 0.00 2.01; H2 -0.03 1.90 1.70; H3 0.01 -0.10 3.59; Ru(s) -1.42 -0.87 0.02; Ru(s) 1.39 -0.87 0.01; Ru(s) -0.02 1.57 0.05"}, "run_times": ["a search for a fragment's poses with the learned potential PET-MAD (67 atoms): 94 s on 16 vCPUs (AMD EPYC).", "relaxations with a learned potential, and not DFT (67 atoms): 12 s on one shared H100.", "rev-vdW-DF2 relaxation of a slab, 3 runs (64 to 67 atoms): 29 to 41 s each on 16 vCPUs (AMD EPYC).", "rev-vdW-DF2 single point on a slab, with a search for lower electronic states, 3 runs (64 to 67 atoms): 16 to 313 s each on 16 vCPUs (AMD EPYC, Intel Xeon).", "r²SCAN+rVV10 single point on a slab, with a search for lower electronic states, 2 runs (64 to 67 atoms): 128 to 130 s each on 16 vCPUs (AMD EPYC).", "optB88-vdW single point on a slab, with a search for lower electronic states, 2 runs (64 to 67 atoms): 32 to 71 s each on 16 vCPUs (AMD EPYC, Intel Xeon).", "RPBE single point on a slab, with a search for lower electronic states, 2 runs (64 to 67 atoms): 24 to 47 s each on 16 vCPUs (AMD EPYC, Intel Xeon).", "rev-vdW-DF2 force constants of an adsorbate by finite differences in the DFT code (67 atoms): 151 s on 16 vCPUs (AMD EPYC)."]}